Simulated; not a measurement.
{"material": "amorphous Ti₅₉Nb₂₈Si₁₃ oxide", "family": "optical oxide films and glasses", "design": {"base": "Ti", "second": "Si", "second_percent": 13, "third": "Nb", "third_percent": 28, "fourth": null, "fourth_percent": 0}, "nominal_atomic_percent": {"Nb": 8.92, "O": 68.15, "Si": 4.14, "Ti": 18.79}, "method": "The learned potential PET-MAD-S 1.6 cooled 6 melts of about 100 atoms (starting temperature 3300 to 3900 K) at 73 to 86 K/ps, with its pressure corrected to DFT's, to 45% of their starting temperature, and then to 300 K in a few ps. r²SCAN+rVV10 then relaxed each glass's atoms and volume at 0 K. Springs kept the hot anions from pairing. So fast a quench leaves more disorder than a real glass has, and the composition may really crystallise or unmix. VASP then calculated the cells in r²SCAN+rVV10 at one k-point, without spin. A cell counts as relaxed if no force is over 0.15 eV/Å. A learned potential proposes how the ions follow a strain or a field, and directions in which it slides are pinned. That can leave one cell's modulus a fifth too high. The moduli are Voigt's averages, an upper bound. Neighbours are counted within 1.32 times the cation's usual distance to its three nearest anions, and their means are over the cations. The mean bond length averages each kind of bond's median. The formation energy is from the elements' crystals and molecules, whose runs had their own cutoff and k-meshes, with no correction. The electrons' responses are plain r²SCAN's. The spectrum is of independent electrons on a finer mesh, with the empty bands raised by HSE06's shift. Tauc's line is fitted where α is 30,000 to 200,000 per cm, and no gap is given where it ends well below the cells' lowest transitions. The index is at 633 nm, from ε∞ in a finite field, with that spectrum's dispersion.", "check_against_measurements": {"summary": "Against measurements on dense films and bulk glasses of oxides and oxynitrides, this method's mean error, and its root-mean-square error in a change, were: density 1% low and 5% (45 cases); Young's modulus 18% low and 21% (29 cases); index 1% high and 3% (34 cases); dielectric constant κ 3% low and 37% (76 cases); Tauc gap 13% low and 23% (31 cases, and 1 with no value). Over amorphous materials of all sorts, they were 1% high and 2% for 50 bond lengths, and 1% high and 13% for 53 coordination numbers. No formation energy or thermal conductivity was compared.", "properties": {"density": {"bar": "met", "least_change_taken_as_resolved": "12%"}, "Young's modulus": {"bar": "missed, with an error in a change of 21% (23% among films), against a bar of 11% and 64% for predicting no change", "least_change_taken_as_resolved": "26%"}, "refractive index": {"bar": "missed, with an error in a change of 4.1% among films, against a bar of 3.5% and 19% for predicting no change", "least_change_taken_as_resolved": "7%"}, "dielectric constant κ": {"bar": "missed, with an error in a change of 37% (45% among films), against a bar of 15% and 90% for predicting no change", "least_change_taken_as_resolved": "57%"}, "Tauc gap": {"bar": "missed, with an error in a change of 23%, against a bar of 9% and 39% for predicting no change", "least_change_taken_as_resolved": "26%"}, "mean bond length": {"bar": "missed, with an error in a change of 2.7% among films, against a bar of 2% and 22% for predicting no change", "least_change_taken_as_resolved": "4%"}, "mean coordination number": {"bar": "missed, with an error in a change of 13% (15% among films), against a bar of 10% and 69% for predicting no change", "least_change_taken_as_resolved": "17%"}}}, "density_g_per_cm3": {"mean": 3.854, "standard_error": 0.018, "cells": 6}, "youngs_modulus_gpa": {"mean": 89.182, "standard_error": 6.18, "cells": 6}, "refractive_index": {"mean": 2.204, "standard_error": 0.006, "cells": 4}, "static_dielectric_constant": {"mean": 20.907, "standard_error": 0.138, "cells": 4}, "tauc_gap_ev": {"mean": 4.12, "standard_error": 0.036, "cells": 4}, "mean_coordination": {"mean": 5.312, "standard_error": 0.026, "cells": 6}, "mean_bond_length_angstrom": {"mean": 1.902, "standard_error": 0.004, "cells": 6}, "formation_energy_ev_per_atom": {"mean": -3.092, "standard_error": 0.004, "cells": 6}, "reuss_lower_bound_on_youngs_modulus_gpa": 78.372, "neighbours": {"Nb": {"O": {"number": 5.87, "median_distance_angstrom": 1.96}}, "O": {"Nb": {"number": 0.771, "median_distance_angstrom": 1.96}, "Si": {"number": 0.243, "median_distance_angstrom": 1.629}, "Ti": {"number": 1.467, "median_distance_angstrom": 1.917}}, "Si": {"O": {"number": 4.0, "median_distance_angstrom": 1.629}}, "Ti": {"O": {"number": 5.336, "median_distance_angstrom": 1.917}}}, "spectrum": {"note": "Near and below the gap it includes the defect states that so fast a quench leaves.", "photon_energy_ev": [3.1, 3.6, 4.1, 4.6, 5.1, 5.6, 6.1, 6.6, 7.1], "epsilon_2": [0.0, 0.0, 0.038, 1.046, 3.649, 5.533, 5.971, 5.75, 5.045]}, "notes_on_the_results": {"remarks": ["HSE06's highest filled and lowest empty levels at Γ, which may be a defect's, lie 3.96, 4.27, 4.31, 3.90 eV apart in the cells. It puts the six levels on each side of the gap 1.15 eV further apart, on average, than r²SCAN does.", "Tauc's line is fitted to the cells' mean r²SCAN spectrum of independent electrons, raised by that much, where α is 30,000 to 200,000 cm⁻¹. α first reaches 10,000 cm⁻¹ at 4.25 eV and 100,000 cm⁻¹ at 4.65 eV.", "The cells' own indices are 2.213, 2.185, 2.212, 2.206, and those cells' mean density is 3.826 g/cm³."]}, "run_times": ["melt and quench on the learned potential PET-MAD-S 1.6 (with VASP's single points, to correct its pressure), 6 runs (97 to 104 atoms): 7,114 to 7,956 s each on 4 vCPUs (AMD EPYC).", "r²SCAN+rVV10 relaxation in VASP, 6 runs (97 to 104 atoms): 710 to 3,154 s each on 16 vCPUs (AMD EPYC, Intel Xeon).", "r²SCAN response to a field in VASP, 4 runs (97 to 104 atoms): 1,339 to 4,470 s each on 16 vCPUs (AMD EPYC, Intel Xeon).", "r²SCAN+rVV10 force constants in VASP, 4 runs (97 to 104 atoms): 708 to 1,472 s each on 16 vCPUs (AMD EPYC, Intel Xeon).", "r²SCAN+rVV10 elastic constants in VASP, 6 runs (97 to 104 atoms): 1,311 to 2,344 s each on 16 vCPUs (AMD EPYC, Intel Xeon).", "HSE06 levels in VASP, 4 runs (97 to 104 atoms): 151 to 317 s each on 16 vCPUs (AMD EPYC, Intel Xeon).", "r²SCAN optical spectrum in VASP, 4 runs (97 to 104 atoms): 999 to 1,279 s each on 16 vCPUs (AMD EPYC).", "r²SCAN response to a field in VASP (again, by damped steps, as the Born charges had missed their sum rule) (97 atoms): 4,048 s on 16 vCPUs (AMD EPYC)."]}